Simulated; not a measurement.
{"material": "amorphous Ti₅₁Al₃₁Zr₁₈ oxide", "nominal_atomic_percent": {"Al": 10.9, "O": 64.85, "Ti": 17.93, "Zr": 6.33}, "how_its_cells_were_made": "The learned potential PET-MAD-S 1.6 cooled 6 melts of about 99 atoms (starting temperature 3000 to 3500 K) at 66 to 77 K/ps, with its pressure corrected to DFT's, to 45% of their starting temperature, and then to 300 K in a few ps. VASP, in r²SCAN+rVV10 without spin, then relaxed each glass's atoms and volume at 0 K. Springs kept the hot anions from pairing. So fast a quench leaves more disorder than a real glass has, and the composition may really crystallise or unmix.", "cell": "Number 2 of 6. One cell's values scatter about the glass's.", "atoms_in_the_cell": {"Al": 12, "O": 66, "Ti": 18, "Zr": 6}, "structure": {"method": "A learned potential's quench, last relaxed in r²SCAN+rVV10 by our DFT code.", "cubic_cell_side_angstrom": 10.295, "positions_angstrom": {"Al": [[9.66, 3.36, 7.52], [4.17, 3.65, 9.51], [6.84, 4.8, 9.17], [6.44, 1.49, 9.46], [0.99, 2.88, 5.23], [9.82, 1.44, 10.23], [8.09, 2.9, 1.57], [8.61, 7.57, 8.43], [2.82, 1.44, 0.07], [1.53, 9.94, 8.42], [2.8, 3.01, 7.25], [1.14, 10.29, 5.35]], "O": [[0.7, 6.33, 4.42], [9.84, 7.34, 7.0], [9.81, 7.2, 9.76], [2.95, 5.05, 2.75], [8.48, 6.29, 2.36], [4.96, 7.92, 9.0], [5.46, 0.04, 9.54], [1.2, 0.84, 9.73], [2.43, 9.04, 5.13], [0.04, 8.9, 4.71], [6.56, 2.07, 4.87], [10.27, 1.33, 4.72], [8.57, 9.38, 8.61], [8.16, 6.87, 4.67], [3.18, 9.84, 7.9], [1.33, 10.27, 3.0], [8.58, 2.24, 6.29], [2.82, 6.43, 6.21], [7.83, 1.43, 0.32], [3.19, 10.09, 0.85], [0.39, 5.46, 0.88], [5.88, 7.66, 4.25], [1.37, 8.75, 9.75], [1.02, 2.63, 7.01], [4.26, 0.01, 3.51], [6.84, 1.08, 7.74], [7.85, 9.21, 3.35], [5.9, 5.42, 7.35], [9.39, 1.89, 8.61], [4.99, 10.18, 5.77], [8.2, 10.01, 5.84], [9.91, 4.34, 5.65], [8.22, 3.86, 3.18], [1.1, 7.93, 1.92], [3.26, 7.17, 0.65], [7.41, 7.68, 6.94], [2.03, 6.61, 8.55], [5.16, 5.25, 9.96], [7.74, 8.4, 1.02], [0.21, 4.75, 8.22], [7.65, 6.39, 9.36], [0.77, 3.25, 3.47], [4.87, 7.73, 6.44], [2.37, 1.41, 5.24], [4.44, 2.18, 0.62], [4.42, 2.66, 3.6], [5.69, 5.01, 2.41], [4.9, 5.04, 4.88], [5.99, 10.24, 1.67], [7.97, 4.02, 7.91], [9.91, 2.73, 1.17], [5.53, 7.36, 1.71], [4.47, 2.52, 6.5], [0.43, 10.17, 7.05], [9.87, 0.09, 1.16], [5.88, 3.12, 8.95], [7.88, 4.32, 0.4], [3.28, 7.33, 3.73], [1.95, 2.02, 1.55], [2.29, 4.11, 5.55], [3.46, 4.47, 8.01], [3.02, 4.42, 0.4], [6.43, 2.53, 2.21], [3.17, 2.25, 8.86], [8.61, 1.36, 2.89], [7.24, 4.71, 5.21]], "Ti": [[4.28, 5.73, 1.31], [7.15, 7.57, 2.77], [7.89, 10.03, 1.68], [4.27, 8.77, 4.61], [4.18, 1.44, 5.02], [1.36, 6.92, 10.17], [8.22, 1.23, 4.75], [1.33, 9.6, 1.2], [8.84, 5.95, 0.55], [8.76, 0.48, 7.56], [8.92, 8.24, 5.63], [0.3, 1.5, 2.75], [1.45, 7.86, 3.8], [3.22, 5.45, 4.6], [6.11, 3.86, 3.65], [4.95, 1.44, 2.19], [8.92, 5.1, 4.27], [6.39, 6.56, 5.86]], "Zr": [[4.06, 6.38, 7.9], [1.54, 4.01, 1.7], [6.59, 3.11, 6.78], [5.08, 9.55, 7.69], [4.78, 8.79, 0.51], [0.94, 5.8, 6.79]]}}, "density": {"method": "The volume that VASP's r²SCAN+rVV10 gave after the learned potential's quench.", "known_error": "It was 4% from the measured density (root mean square) in 45 oxide glasses and dense films.", "g_per_cm3": 4.24}, "thermal_conductivity": {"method": "Calculated by the harmonic theory of Allen and Feldman, in r²SCAN+rVV10 without spin, by our plane-wave PAW DFT code. That relaxed the cell's atoms again at its volume, to 0.003 eV/Å, and found its force constants by perturbation theory, at 500 eV and Γ. They were interpolated to 4×4×4 wavevectors, with the long-ranged forces of the Born charges. A mode's diffusivity sums its couplings to the others by the heat flux, and we gave that sum's delta function a Gaussian's standard deviation of 1.3 meV, which is four spacings of the lower half of the modes. The modes have Bose–Einstein statistics, and the structure is frozen at every temperature. Anharmonicity, the long free paths of sound waves, any electrons' heat and a film's interfaces are left out.", "known_error": "It usually reads low, and it failed its check on films. For about 55 bulk oxide glasses at room temperature, it gave a median 0.8 of the measured value, and 0.65 to 1.1 for eight in ten. About a quarter of those were measured as diffusivities, which we multiplied by our own heat capacities. For 19 oxide and nitride films the median was 0.8 too, but that range was 0.5 to 1.6, and it predicted the changes between one laboratory's films no better than assuming none. In–Zn and In–Ga–Zn oxides read 0.45 to 0.75, and no oxide of Hf or Zr could be checked. Other temperatures are nearly unchecked, and the cold values can be much lower still, as Si₃N₄'s was at 100 K.", "cautions": ["Some of these results are doubtful; see the notes after them."], "at_300_k_w_per_m_k": 1.33, "along_x_y_and_z_at_300_k_w_per_m_k": [1.3, 1.34, 1.35], "by_temperature_w_per_m_k": {"100 K": 0.554, "150 K": 0.843, "200 K": 1.06, "250 K": 1.21, "300 K": 1.33, "400 K": 1.47, "500 K": 1.55, "600 K": 1.59}, "notes_on_the_results": {"cautions": ["In this cell, some interpolated modes away from Γ are imaginary, and are left out."]}}, "dielectric_response": {"method": "Perturbation theory in r²SCAN+rVV10 by our DFT code, on a shifted 2×2×2 mesh, with the ions' part from the harmonic modes at Γ. One soft mode can dominate that part in a cell.", "known_error": "These weren't themselves checked against measurements. In 356 oxide cells both constants were a median 2% above those of a method in VASP, whose static constant erred by about 25% against measured oxides. That one was 1.6 to 1.8 times too high for five of nine films with much La or Zr, and only 0.4 to 0.6 of the four highest measured constants, those of Nb₂O₅, SrTa₂O₆, LaLuO₃ and a bismuth borate.", "electronic_dielectric_constant": 4.76, "static_dielectric_constant": 21.7, "mean_born_charges_e": {"Al": 3.31, "O": -2.37, "Ti": 4.78, "Zr": 5.08}}, "run_times": ["r²SCAN+rVV10 relaxation, perturbation theory with a field and Allen–Feldman sums in our DFT code (102 atoms): 626 s on 16 vCPUs (AMD EPYC)."]}